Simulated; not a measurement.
{"formula": "HoNiSb", "space_group": "F-43m", "property": "band gap under pressure", "method": {"name": "r²SCAN, from cells of slightly less and more volume with the shape and atoms relaxed, at 0 K", "program": "our DFT code", "known_error": "In our tests of r²SCAN on nine mostly stiff crystals without moments, the gap's dE/d ln V was on average 1.0 eV from the measured one and its dE/dP 7 meV per GPa, though a soft crystal's error per GPa can be many times that; none of those tests used our PAW files with 4f in the core."}, "notes": ["With 4f held in the core, the band edges are those of the other electrons, and the real crystal may have a 4f level between them.", "The slopes leave out spin–orbit coupling, which can change them.", "The remaining notes are on the crystal's structure and ground state.", "Ho is calculated as trivalent, with its 4f electrons held in the core, so their moment and levels are left out. Its PAW file is pslibrary's, regenerated with an added f projector that was set by agreement with VASP.", "The ground state's values with spin–orbit coupling are our DFT code's without it, plus the changes that VASP finds in r²SCAN, since our DFT code can't add it with our PAW files that hold 4f electrons in the core."], "caution": "Some of these results are doubtful; see the notes after them.", "structure": {"cell": {"a": 6.288}, "sites": [["Ho", "4a", 0, 0, 0], ["Ni", "4c", 0.25, 0.25, 0.25], ["Sb", "4b", 0.5, 0.5, 0.5]], "relaxed_in": "r²SCAN", "starting_structure": "a measured one from the Crystallography Open Database"}, "values": {"gap_slope_with_pressure_meV_per_GPa": 5.6, "gap_slope_with_log_volume_eV": -0.57, "least_direct_gap_slope_with_log_volume_eV": -1.74, "hydrostatic_bulk_modulus_GPa": 102}, "ground_state": {"method": "r²SCAN", "program": "our DFT code", "energy_above_hull_meV_per_atom": 0, "band_gap_eV": 0.4, "band_gap_with_spin_orbit_eV": 0.38, "magnetic_order_without_4f_moments": "none"}, "notes_on_the_results": {"notes": ["With 1% less and more volume (steps of 0.01 in ln V), and the shape and atoms relaxed, the pressure changes by +1.04 and −1.00 GPa, which is a bulk modulus of 102 GPa.", "The r²SCAN gap changes by +6 meV when squeezed and by −6 meV when stretched, so dE/d ln V is −0.57 eV and dE/dP is 5.6 meV per GPa.", "The least direct gap changes by +18 meV when squeezed and by −17 meV when stretched, so its dE/d ln V is −1.74 eV and its dE/dP is 17.1 meV per GPa.", "A slope of under 1 eV in the volume is within the method's error, so even its sign is unsure.", "The remaining notes are on the crystal's structure and ground state.", "Learned potentials relaxed some other structures of this formula and put them higher, and DFT didn't calculate them, so one may still be lower.", "Without spin–orbit coupling, a narrow gap in r²SCAN of a compound of Sb, Te, Hg or Tl can be too wide as well as too narrow."]}, "run_times": {"this_property": ["Our DFT code, r²SCAN relaxation in a fixed cell, 3 runs (3 atoms, 9×9×9 k-mesh, 1 step): 9 s each on 4 vCPUs (AMD EPYC), summing to 27 s.", "Our DFT code, r²SCAN single point with band energies, 3 runs (3 atoms, 7×7×7 k-mesh, bands at 34 k-points): 5 to 7 s each on 4 vCPUs (AMD EPYC), summing to 18 s.", "Together these used 3.0 vCPU-minutes."]}}